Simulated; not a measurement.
{"formula": "BaCu4As2", "space_group": "R-3m", "property": "surface energy and work function", "of": {"face": "(0 0 0 1)", "termination": "half a plane of Ba, with As at 2.24 Å beneath it as cut"}, "method": {"name": "r²SCAN on a slab", "program": "dft"}, "notes": ["Those differ slightly, which adds to the error of any difference between the runs, and can by itself fail a check.", "The cut leaves half of one plane on each side, and a face that ends in a whole plane can have very different values.", "The cut breaks 19.7 Ba–As (3.29 Å) bonds per nm², for the two new faces together.", "The slab is bare and stoichiometric. A learned potential (PET-OMat) chose its cut and starting positions, from which r²SCAN relaxed it.", "The remaining notes are on the crystal's structure and ground state.", "A real form can lie above another if it is made at high pressure or temperature. DFT can also misrank two forms, as r²SCAN puts rutile above anatase, and hcp Co above bcc."], "caution": "Some of these results are doubtful; see the notes after them.", "structure": {"cell": {"a": 4.189, "c": 24.705}, "sites": [["Ba", "3a", 0, 0, 0], ["Cu", "6c", 0, 0, 0.1445], ["Cu", "6c", 0, 0, 0.4442], ["As", "6c", 0, 0, 0.2428]], "relaxed_in": "r²SCAN", "starting_structure": "a measured one from the Crystallography Open Database", "slab": {"atoms": 28, "thickness_A": 16.5, "surface_cell": {"a": 4.19, "b": 7.26, "gamma": 90.0}}}, "values": {"surface_energy_J_per_m2": null, "work_function_eV": null}, "ground_state": {"method": "r²SCAN", "program": "dft", "energy_above_hull_meV_per_atom": 47, "magnetic_order": "none"}, "notes_on_the_results": {"notes": ["More than 3.5 Å below the face, neighbouring atoms move 0.5 Å against each other as the slab relaxes, so it may no longer be a piece of this crystal. So its figures are unreliable, and none is given as a value.", "The remaining notes are on the crystal's structure and ground state.", "Another structure of this formula, one from Alexandria in space group Cmmm, lies 29 meV per atom below the crystal."], "on_the_method": {"known_error": "None applies, since it gives no value."}}, "run_times": {"this_property": ["The learned potential PET-OMat, first guess at the structure, which DFT may not use (7 atoms): 11 s on 4 vCPUs (AMD EPYC).", "The learned potential PET-OMat, screening and relaxations of candidate slabs, 3 runs (at most 112 atoms): from 70 s (1 face) to 6.9 min (14 faces) on 16 vCPUs (AMD EPYC), summing to 9.3 min.", "r²SCAN relaxation in a fixed cell, 4 runs (cell with vacuum): from 10 s (14 atoms, 81 k-points, 4 steps) to 90 s (28 atoms, 45 k-points, 11 steps) on 16 vCPUs (AMD EPYC), summing to 3.1 min.", "r²SCAN single point, 3 runs: from 52 s (28 atoms, 78 k-points, cell with vacuum) to 73 s (28 atoms, 91 k-points, cell with vacuum) on 16 vCPUs (AMD EPYC), summing to 3.1 min.", "r²SCAN single point, 4 runs: from 33 s (14 atoms, 169 k-points, cell with vacuum) to 2.1 min (7 atoms, 1,729 k-points) on 4 vCPUs (AMD EPYC), summing to 5.0 min.", "r²SCAN single point (28 atoms, 104 k-points, cell with vacuum): 2.3 min on 16 vCPUs (AMD EPYC).", "Together these used 5.1 vCPU-hours.", "These runs were for 4 cuts of its faces together."]}}